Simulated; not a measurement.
{"formula": "LuPO4", "space_group": "I4_1/amd", "property": "a first look at the mean thermal expansion and, from orthorhombic up, each axis's", "method": {"name": "quasi-harmonic phonons in a learned potential, starting from the crystal as relaxed in r²SCAN", "program": "the learned potential PET-MAD", "settings": {"potential": "PET-MAD"}, "run_in": "PET-MAD", "by_quantity": ["bulk modulus: PET-MAD, Reuss's bound at 300 K, on a structure that the potential relaxed and DFT didn't", "Grüneisen parameter: PET-MAD, quasi-harmonic to first order, on a structure that the potential relaxed and DFT didn't, at 300 K", "heat capacity: PET-MAD, quasi-harmonic to first order, at constant pressure, on a structure that the potential relaxed and DFT didn't, at 300 K", "linear thermal expansion: PET-MAD, quasi-harmonic to first order, on a structure that the potential relaxed and DFT didn't, at 300 K; a mean over directions", "mean linear thermal expansion: PET-MAD, quasi-harmonic to first order, on a structure that the potential relaxed and DFT didn't; a mean over directions"], "in_general": "The potential, not DFT, relaxes the crystal, whose phonons are calculated with it pulled and pushed. Grüneisen's relation gives the expansion, at the volume of 0 K. A potential's phonons can change erratically with strain. Which axis expands most is often wrong. The potential gives the forces and stresses. Our own scripts relax the crystal and take its compliance and force constants by finite differences, phonopy interpolates those, and the scripts sum over the modes.", "caveats": ["This first-order formula was chosen here over the full quasi-harmonic one because it matched measured expansions better, and this crystal may have been among those compared."]}, "caution": "Some of these results are doubtful; see the notes after them.", "values": {"mean_linear_thermal_expansion_at_300_K_by_a_learned_potential_in_10⁻⁶/K": 5.3, "mean_linear_thermal_expansion_from_300_to_1000_K_by_a_learned_potential_in_10⁻⁶/K": 6.6, "mean_Grüneisen_parameter_at_300_K_by_a_learned_potential": 0.9, "thermal_pressure_coefficient_at_300_K_by_a_learned_potential_in_MPa/K": 2.22, "Reuss_bulk_modulus_at_300_K_by_a_learned_potential_in_GPa": "137.3 (and 143.4 at 0 K without vibrations)", "heat_capacity_at_constant_pressure_at_300_K_by_a_learned_potential_in_J/(K·mol_of_atoms)": 17.1, "thermal_expansion_along_a_at_300_K_by_a_learned_potential_in_10⁻⁶/K": 4.8, "thermal_expansion_along_b_at_300_K_by_a_learned_potential_in_10⁻⁶/K": 4.8, "thermal_expansion_along_c_at_300_K_by_a_learned_potential_in_10⁻⁶/K": 6.4}, "structure": {"origin_choice": 2, "cell": {"a": 6.796, "c": 5.955}, "sites": [["Lu", "4a", 0, 0.75, 0.125], ["P", "4b", 0, 0.25, 0.375], ["O", "16h", 0, 0.0733, 0.213]], "relaxed_in": "r²SCAN", "starting_structure": "a measured one from the Crystallography Open Database"}, "notes_on_the_results": {"notes": ["Thermal expansion, quasi-harmonic to first order, in the learned potential PET-MAD, which learned r²SCAN. The potential itself relaxed the crystal, to 11.42 Å³ per atom, and every value here is for that structure, which DFT didn't relax. The phonons are on a dense mesh, with the crystal pulled and pushed a little. The axes are those of its cell in I4_1/amd, with a = 6.79 and c = 5.95 Å. The values along them are very unsure: the length of our pulls alone can part two equivalent directions by 10 × 10⁻⁶/K, as it did when hcp Zr was treated as orthorhombic. It leaves out electrons, spins, defects, melting and other changes of phase, and any anharmonicity beyond the modes' shift with strain.", "At 300 K the mean linear coefficient is 5.3 × 10⁻⁶/K: 4.8 across c and 6.4 along c. The mean coefficient is 2.6 at 100 K, 4.4 at 200 K, 5.9 at 400 K, 6.4 at 500 K, 6.8 at 700 K, 7.1 at 1000 K and 7.3 at 1300 K, and averages 6.6 from 300 to 1000 K. The modes and the stiffness are kept as at 0 K, so a real crystal's coefficient usually rises further when hot.", "At 300 K the coefficient is the mean Grüneisen parameter, 0.90, times the heat capacity, 2.46 J/(K cm³), over three times the bulk modulus, 139.2 GPa by Reuss's bound, all at the volume that zero-point motion gives at 0 K. The first two multiply to the thermal pressure coefficient, by which the pressure rises at fixed volume: 2.22 MPa/K.", "The lowest third of the modes, at 150 cm⁻¹ on average and with 47% of their kinetic energy on Lu, have a Grüneisen parameter of 0.93, and add 2.6 × 10⁻⁶/K to the mean coefficient. For the middle third (367 cm⁻¹, 84% on O) those are 0.97 and 2.2, and for the highest (844 cm⁻¹, 72% on O) 0.65 and 0.6.", "If the cell were held, the thermal pressure would grow by 2.02 across c and 3.14 along c, in MPa/K. The compliances that turn that into strain, at the volume of 0 K, are S₁₁ + S₁₂ = 4.02, S₁₃ = −1.07 and S₃₃ = 3.40 per TPa.", "Zero-point motion changes the static crystal's volume by +0.68%, and warming to 300 K by a further +0.29%. That takes the bulk modulus from the static crystal's 143.4 GPa to 137.3. The heat capacity at 300 K is 17.0 J/(K·mol of atoms) at constant volume, and 17.1 at constant pressure."], "on_the_method": {"caveats": ["The phonons are on a dense mesh, with the crystal pulled and pushed a little. The axes are those of its cell in I4_1/amd, with a = 6.79 and c = 5.95 Å. The values along them are very unsure: the length of our pulls alone can part two equivalent directions by 10 × 10⁻⁶/K, as it did when hcp Zr was treated as orthorhombic. It leaves out electrons, spins, defects, melting and other changes of phase, and any anharmonicity beyond the modes' shift with strain."]}}, "run_times": {"this_calculation": ["The learned potential PET-MAD, relaxation (12 atoms): 13 s on 4 vCPUs (Intel Xeon).", "The learned potential PET-MAD, relaxation, and quasi-harmonic phonons in supercells (12-atom unit cell): 2.2 min on 4 vCPUs (AMD EPYC).", "Together these used 9.5 vCPU-minutes."]}}